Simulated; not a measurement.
{"material": "amorphous SiO₂/largely crystalline HfO₂ with an oxide layer of 75% Po and 25% Ra", "family": "dipole layers between amorphous silica and largely crystalline hafnia", "design": {"dopant": "Ra", "codopant": "Po", "share": 75}, "added_cations_1e14_per_cm2": {"Po": 5.44, "Ra": 1.81}, "method": "Learned potentials made this structure. NEP89 quenched the two films, and PET-MAD relaxed them, and then, with every mass set to 25 u, melted the middle of the stack at 5000 K, held it at 3200 K for 4.5 ps, cooled it to 1400 K in 9 ps and then to 100 K, and relaxed it. r²SCAN at 500 eV (PAW, Γ point, dipole correction) then relaxed it for up to 12 steps, towards 0.12 eV/Å. Atoms tagged 0 stayed where the potentials put them, and those tagged 2 moved as one body. The undoped stacks' and crystalline oxides' values were calculated beforehand in the DFT code, with the same PAW files. A threshold shift is the vacuum step of a blank, which is the same stack with a layer of HfO₂, less this stack's.", "check_against_measurements": "This method missed its check: for six elements, differences between mean shifts were 0.32 V off, where 0.25 was allowed and predicting no change gives 0.44. That supports a large change's direction, and not its size. The other quantities are unchecked. No measured shift was compared for Po. No measured shift was compared for Ra.", "limits": "There is no silicon channel, gate metal or fixed charge, and the layer was put at the interface by hand. The potentials have no explicit long-range electrostatics. PET-MAD's energies favour large dipoles more than r²SCAN's do, so it probably exaggerates differences between layers. The slab's free faces can set its gap. The melt's height is fixed by an assumed volume for each oxide, which the added thickness mostly repeats.", "note": "This is one small glass. Its step scatters from glass to glass by 0.6 to 1.2 V, depending on the layer, so only the mean of many is a prediction. A state's shares are as the DFT code divides it among the atoms, and another division would give other shares.", "zero_of_the_shifts": "The blank only adds HfO₂ to HfO₂, which should shift nothing, yet its vacuum step lies 0.26 ± 0.05 V from that of the stack with no layer, for an unknown cause. So the zero of these shifts is unsure by about that much, and those from the blank were mostly more negative than the measured ones.", "threshold_shift_of_all_cells_V": {"mean": -1.266, "standard_error": 0.074, "cells": 126, "mean_from_the_stack_with_no_layer": -0.997}, "r2SCAN": {"vacuum_step_hafnia_less_silica_eV": -0.887, "slab_gap_eV": 2.471, "highest_filled_state_shares": {"Si": 0.0, "O": 0.95, "Hf": 0.04, "Ra": 0.01, "Po": 0.0}, "lowest_empty_state_shares": {"Si": 0.02, "O": 0.46, "Hf": 0.02, "Ra": 0.0, "Po": 0.49}, "threshold_shift_V": -0.729, "largest_force_left_eV_per_angstrom": 0.377, "dopants": {"Po": {"effective_coordination_number": 4.06, "oxygen_bond_angstrom": 2.102, "share_of_its_oxygens_on_Si": 0.39, "share_of_its_oxygens_on_Hf": 0.61}, "Ra": {"effective_coordination_number": 6.67, "oxygen_bond_angstrom": 2.86, "share_of_its_oxygens_on_Si": 0.07, "share_of_its_oxygens_on_Hf": 0.86}}, "Si_O_Si_bridges": 43, "oxygens_on_one_Si": 10, "O_O_bonds": 0}, "structure_from_the_learned_potentials": {"cell_angstrom": [10.5, 10.5, 30.0], "elements": "Si O Si O O O O O O Si O O O O Si Si O Si O Si O O O O Si O Si Si O O Si O O Si Si Si O O O Si O Si O O O Si Si Si Si O O O O O O O O O O O Si Si O O Si O O Si O O O O Hf O O O O O O O O O O O Hf Hf Hf O Hf O O O O O Hf Hf O O Hf O Hf O O O Hf O O O O Hf Hf O O Hf O O O O Hf Hf O O Hf Hf O O Hf O O Hf O O O Hf Hf O O O Hf O Hf O Hf O O O O Ra O Po Po Po O O O O Ra Po O Po O O Po O O O", "tags": "1110101011001010111000011000011000001001101011011110011011100010000111001111212221121112122211122121222212112221222121112112111221111221122122221111111111111111111111", "positions_angstrom": [[4.165, 8.582, 14.458], [0.015, 1.005, 10.599], [2.733, 8.697, 11.915], [9.895, 1.526, 6.383], [7.207, 2.638, 13.015], [2.95, 8.216, 5.661], [2.757, 8.388, 15.272], [3.954, 6.67, 9.086], [9.5, 3.044, 11.943], [10.101, 1.543, 12.087], [7.539, 0.433, 5.614], [5.524, 9.154, 5.586], [1.58, 7.534, 11.912], [8.316, 4.594, 8.026], [6.787, 9.005, 11.073], [4.426, 3.384, 8.909], [8.796, 2.448, 15.483], [7.222, 4.518, 9.2], [1.968, 2.605, 10.719], [0.412, 2.685, 6.926], [1.203, 8.597, 7.572], [1.874, 0.763, 8.55], [1.94, 2.366, 6.51], [7.439, 5.956, 9.947], [8.186, 6.315, 11.334], [10.326, 4.081, 6.361], [7.068, 9.426, 6.056], [8.041, 10.284, 8.656], [0.317, 2.795, 8.555], [5.755, 8.305, 10.042], [1.388, 9.206, 15.605], [9.375, 7.399, 7.606], [2.1, 6.208, 7.155], [9.219, 7.242, 5.989], [4.06, 9.236, 6.315], [2.875, 1.327, 7.36], [0.817, 1.709, 13.136], [3.12, 4.274, 8.58], [8.546, 5.795, 5.664], [7.958, 3.528, 11.907], [6.038, 9.849, 12.184], [1.636, 7.568, 6.382], [7.707, 7.808, 11.743], [5.764, 4.244, 8.555], [7.478, 3.408, 10.365], [2.015, 0.78, 13.65], [8.265, 1.59, 6.491], [4.32, 8.234, 9.334], [0.627, 6.943, 10.741], [4.53, 3.124, 10.512], [7.704, 10.028, 10.193], [0.289, 7.352, 5.456], [3.415, 0.221, 6.316], [9.823, 6.216, 11.351], [3.24, 8.878, 10.384], [9.588, 9.929, 8.32], [5.13, 7.432, 15.076], [2.253, 4.177, 13.878], [9.083, 0.529, 12.871], [7.849, 1.303, 8.07], [10.303, 8.498, 8.37], [2.657, 5.803, 8.63], [1.49, 5.963, 9.771], [7.112, 9.356, 7.688], [8.732, 4.411, 6.482], [4.313, 8.902, 7.867], [8.168, 8.371, 5.454], [1.082, 1.801, 9.624], [2.204, 10.08, 12.563], [0.038, 8.179, 9.911], [4.19, 2.051, 8.006], [7.878, 3.098, 5.99], [0.039, 7.529, 18.036], [6.913, 3.71, 17.423], [9.302, 9.153, 18.686], [8.861, 8.035, 16.496], [0.686, 4.172, 24.544], [5.419, 9.207, 17.416], [4.188, 4.172, 24.544], [0.687, 9.421, 24.545], [9.439, 1.763, 22.535], [4.115, 7.815, 19.752], [1.09, 9.205, 17.174], [7.688, 9.42, 24.544], [3.722, 3.423, 14.958], [5.76, 6.746, 20.382], [9.284, 8.984, 20.622], [4.189, 9.421, 24.545], [4.609, 3.556, 18.146], [5.938, 9.738, 22.725], [5.936, 1.765, 22.535], [9.439, 9.738, 22.724], [9.398, 3.224, 18.869], [1.004, 2.482, 20.248], [7.893, 4.62, 19.141], [2.437, 8.27, 24.116], [4.184, 6.981, 24.482], [0.052, 0.15, 20.728], [9.439, 3.021, 24.117], [5.436, 1.525, 18.287], [4.188, 5.606, 23.015], [7.69, 4.172, 24.545], [7.69, 6.979, 24.485], [4.189, 1.731, 24.492], [9.436, 1.943, 20.41], [2.437, 4.49, 22.726], [5.712, 5.21, 19.038], [7.226, 8.22, 19.897], [9.439, 4.485, 22.722], [5.938, 3.021, 24.118], [9.439, 8.27, 24.116], [9.276, 6.032, 18.573], [0.688, 6.979, 24.489], [4.189, 0.359, 23.019], [2.432, 7.016, 22.531], [3.975, 5.611, 21.006], [0.689, 1.73, 24.491], [4.705, 3.729, 13.104], [5.776, 0.46, 16.525], [7.43, 8.656, 17.89], [2.44, 1.768, 22.537], [7.502, 2.884, 20.384], [2.484, 3.691, 20.672], [2.438, 3.023, 24.12], [6.647, 6.867, 17.309], [7.524, 5.658, 20.88], [2.349, 6.845, 20.245], [5.939, 4.488, 22.727], [5.939, 7.014, 22.533], [5.882, 1.54, 20.366], [1.155, 5.296, 20.875], [0.579, 8.049, 20.191], [4.673, 10.097, 14.778], [7.689, 0.356, 23.018], [0.687, 5.608, 23.015], [7.632, 0.053, 17.024], [2.856, 4.305, 18.828], [7.688, 1.729, 24.487], [0.689, 0.358, 23.018], [4.413, 0.32, 20.935], [7.69, 5.605, 23.016], [9.441, 7.014, 22.533], [5.938, 8.271, 24.115], [2.439, 9.742, 22.728], [3.319, 1.677, 13.807], [7.0, 0.213, 14.61], [3.92, 8.2, 12.899], [0.728, 4.082, 17.267], [0.516, 6.575, 16.145], [9.52, 6.975, 14.912], [5.642, 1.174, 13.232], [7.3, 3.896, 15.445], [5.543, 2.2, 15.262], [1.596, 0.272, 15.146], [1.825, 6.7, 18.354], [4.419, 2.92, 20.21], [2.431, 0.032, 19.221], [3.127, 4.054, 11.842], [8.935, 5.08, 15.753], [4.669, 6.914, 17.024], [0.158, 8.785, 14.607], [3.313, 2.645, 16.794], [8.964, 0.463, 14.991], [7.899, 0.344, 20.833], [7.821, 5.107, 12.385], [4.55, 4.868, 16.33]]}, "structure_after_r2SCAN": {"cell_angstrom": [10.5, 10.5, 30.0], "elements": "Si O Si O O O O O O Si O O O O Si Si O Si O Si O O O O Si O Si Si O O Si O O Si Si Si O O O Si O Si O O O Si Si Si Si O O O O O O O O O O O Si Si O O Si O O Si O O O O Hf O O O O O O O O O O O Hf Hf Hf O Hf O O O O O Hf Hf O O Hf O Hf O O O Hf O O O O Hf Hf O O Hf O O O O Hf Hf O O Hf Hf O O Hf O O Hf O O O Hf Hf O O O Hf O Hf O Hf O O O O Ra O Po Po Po O O O O Ra Po O Po O O Po O O O", "tags": "1110101011001010111000011000011000001001101011011110011011100010000111001111212221121112122211122121222212112221222121112112111221111221122122221111111111111111111111", "positions_angstrom": [[4.17, 8.293, 14.319], [-0.004, 0.939, 10.547], [2.743, 8.53, 11.833], [9.895, 1.526, 6.383], [7.106, 2.472, 12.86], [2.95, 8.216, 5.661], [2.703, 8.06, 15.035], [3.954, 6.67, 9.086], [9.461, 2.902, 11.963], [10.028, 1.379, 12.05], [7.539, 0.433, 5.614], [5.524, 9.154, 5.586], [1.597, 7.368, 11.843], [8.316, 4.594, 8.026], [6.791, 8.931, 11.028], [4.426, 3.384, 8.909], [8.766, 2.104, 15.248], [7.222, 4.487, 9.181], [1.926, 2.559, 10.754], [0.412, 2.685, 6.926], [1.203, 8.597, 7.572], [1.874, 0.763, 8.55], [1.94, 2.366, 6.51], [7.396, 5.913, 9.942], [8.151, 6.234, 11.32], [10.326, 4.081, 6.361], [7.068, 9.426, 6.056], [8.041, 10.284, 8.656], [0.317, 2.795, 8.555], [5.797, 8.23, 9.967], [1.308, 8.836, 15.395], [9.375, 7.399, 7.606], [2.1, 6.208, 7.155], [9.219, 7.242, 5.989], [4.06, 9.236, 6.315], [2.875, 1.327, 7.36], [0.714, 1.454, 13.148], [3.12, 4.274, 8.58], [8.546, 5.795, 5.664], [7.93, 3.407, 11.852], [5.945, 9.757, 12.069], [1.636, 7.568, 6.382], [7.696, 7.735, 11.736], [5.764, 4.244, 8.555], [7.516, 3.343, 10.291], [1.952, 0.535, 13.594], [8.265, 1.59, 6.491], [4.345, 8.216, 9.31], [0.588, 6.862, 10.691], [4.515, 3.088, 10.498], [7.715, 9.981, 10.185], [0.289, 7.352, 5.456], [3.415, 0.221, 6.316], [9.79, 6.127, 11.31], [3.242, 8.846, 10.327], [9.588, 9.929, 8.32], [5.15, 7.195, 14.964], [2.165, 3.955, 13.816], [8.986, 0.325, 12.729], [7.849, 1.303, 8.07], [10.303, 8.498, 8.37], [2.657, 5.803, 8.63], [1.441, 5.893, 9.714], [7.112, 9.356, 7.688], [8.732, 4.411, 6.482], [4.313, 8.902, 7.867], [8.168, 8.371, 5.454], [1.063, 1.777, 9.618], [2.166, 9.881, 12.48], [0.023, 8.137, 9.906], [4.19, 2.051, 8.006], [7.878, 3.098, 5.99], [-0.044, 6.955, 17.729], [6.986, 3.278, 17.148], [9.217, 8.516, 18.462], [8.621, 7.51, 16.215], [0.597, 3.534, 24.264], [5.302, 8.858, 17.261], [4.098, 3.534, 24.264], [0.598, 8.783, 24.264], [9.35, 1.125, 22.254], [4.056, 7.035, 19.171], [0.984, 8.712, 16.952], [7.598, 8.782, 24.263], [3.64, 3.18, 14.932], [5.765, 6.079, 20.078], [9.278, 8.238, 20.4], [4.1, 8.782, 24.264], [4.435, 3.118, 18.056], [5.849, 9.1, 22.444], [5.847, 1.127, 22.255], [9.35, 9.099, 22.443], [9.31, 2.507, 18.579], [0.882, 1.752, 19.946], [7.898, 3.958, 18.916], [2.348, 7.632, 23.835], [4.095, 6.342, 24.202], [-0.038, -0.557, 20.496], [9.349, 2.383, 23.837], [5.384, 1.166, 18.056], [4.099, 4.968, 22.734], [7.601, 3.533, 24.265], [7.601, 6.341, 24.204], [4.1, 1.093, 24.211], [9.298, 1.234, 20.127], [2.348, 3.852, 22.446], [5.734, 4.408, 18.946], [7.191, 7.657, 19.729], [9.35, 3.847, 22.442], [5.849, 2.382, 23.838], [9.35, 7.632, 23.835], [9.25, 5.394, 18.235], [0.599, 6.341, 24.208], [4.1, -0.28, 22.738], [2.343, 6.378, 22.25], [3.979, 5.102, 20.746], [0.6, 1.092, 24.21], [4.669, 3.546, 13.091], [5.735, 0.086, 16.358], [7.317, 8.171, 17.724], [2.35, 1.13, 22.256], [7.448, 2.286, 20.189], [2.272, 2.94, 20.495], [2.349, 2.384, 23.839], [6.3, 6.42, 17.484], [7.52, 5.092, 20.609], [2.278, 5.986, 19.82], [5.85, 3.85, 22.446], [5.85, 6.376, 22.252], [5.793, 0.971, 20.135], [1.004, 4.614, 20.636], [0.538, 7.323, 19.856], [4.578, 9.843, 14.634], [7.6, -0.282, 22.737], [0.598, 4.969, 22.734], [7.582, -0.402, 16.848], [2.709, 3.928, 18.782], [7.599, 1.091, 24.206], [0.6, -0.28, 22.738], [4.406, -0.336, 20.646], [7.601, 4.967, 22.735], [9.352, 6.375, 22.252], [5.849, 7.633, 23.834], [2.35, 9.104, 22.447], [3.239, 1.468, 13.662], [6.924, -0.01, 14.452], [3.958, 7.972, 12.736], [0.541, 3.549, 16.894], [0.446, 6.185, 15.776], [9.433, 6.627, 14.621], [5.524, 1.008, 13.136], [7.247, 3.563, 15.216], [5.426, 1.905, 15.154], [1.563, -0.062, 15.056], [1.764, 6.122, 17.918], [4.17, 2.262, 20.0], [2.326, -0.678, 19.122], [3.1, 3.944, 11.862], [8.866, 4.714, 15.339], [4.387, 6.675, 16.901], [0.063, 8.492, 14.397], [3.127, 2.278, 16.622], [8.865, 0.127, 14.822], [7.761, -0.25, 20.539], [7.795, 4.993, 12.344], [4.426, 4.546, 16.309]]}, "run_times": ["melt and quench of 2 cells with the learned potential PET-MAD, 64 runs (166 atoms): 2,063 to 6,003 s each on 4 vCPUs (AMD EPYC, Intel Xeon).", "r²SCAN relaxation, 128 runs (166 atoms): 557 to 3,109 s each on 16 vCPUs (AMD EPYC, Intel Xeon).", "HSE06 single point, 4 runs (166 atoms): 847 to 1,569 s each on 16 vCPUs (AMD EPYC, Intel Xeon)."]}